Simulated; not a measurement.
{"material": "amorphous In₈₀Al₁₁Sn₉ oxide", "nominal_atomic_percent": {"Al": 4.32, "In": 31.43, "O": 60.71, "Sn": 3.54}, "how_its_cells_were_made": "The learned potential PET-MAD-S 1.6 cooled 6 melts of about 100 atoms (starting temperature 3300 to 3600 K) at 72 to 78 K/ps, with its pressure corrected to DFT's, to 45% of their starting temperature, and then to 300 K in a few ps. VASP, in r²SCAN+rVV10 without spin, then relaxed each glass's atoms and volume at 0 K. Springs kept the hot anions from pairing. So fast a quench leaves more disorder than a real glass has, and the composition may really crystallise or unmix.", "cell": "Number 2 of 6. One cell's values scatter about the glass's.", "atoms_in_the_cell": {"Al": 5, "In": 31, "O": 60, "Sn": 3}, "structure": {"method": "A learned potential's quench, last relaxed in r²SCAN+rVV10 by our DFT code.", "cubic_cell_side_angstrom": 10.833, "positions_angstrom": {"Al": [[8.2, 5.66, 1.58], [1.6, 3.48, 8.03], [8.48, 1.39, 4.88], [4.31, 9.92, 8.2], [6.96, 6.77, 3.72]], "In": [[0.04, 8.46, 9.58], [6.82, 9.85, 5.99], [0.66, 1.99, 5.05], [7.81, 8.91, 0.9], [2.85, 1.96, 2.79], [3.78, 0.17, 5.55], [3.92, 3.86, 5.48], [4.12, 8.71, 0.25], [8.79, 4.37, 4.24], [1.24, 0.56, 8.83], [0.2, 0.34, 1.25], [1.97, 6.18, 10.76], [8.63, 2.22, 10.68], [6.09, 4.49, 10.41], [6.85, 7.65, 8.92], [5.74, 10.35, 3.1], [0.93, 5.79, 6.52], [3.97, 7.49, 5.18], [0.61, 6.19, 3.21], [1.19, 8.95, 6.56], [9.54, 5.44, 9.33], [6.6, 5.0, 7.01], [3.27, 3.19, 10.59], [9.01, 7.3, 6.25], [0.2, 3.51, 1.51], [9.55, 2.65, 7.59], [3.79, 6.47, 8.19], [6.32, 1.95, 7.88], [8.77, 10.49, 8.47], [5.59, 1.01, 0.0], [3.8, 5.76, 2.48]], "O": [[6.66, 10.61, 1.32], [1.09, 3.17, 3.44], [2.19, 4.15, 6.5], [0.4, 8.26, 2.98], [7.6, 2.62, 3.89], [10.27, 8.81, 5.49], [5.67, 3.21, 6.37], [2.53, 6.24, 4.13], [7.84, 5.65, 10.72], [7.52, 5.75, 5.2], [2.46, 4.84, 9.13], [5.23, 7.03, 3.51], [2.39, 2.23, 8.98], [1.76, 2.2, 0.89], [6.9, 2.9, 0.87], [4.32, 10.44, 9.87], [1.57, 0.16, 2.81], [8.76, 8.84, 9.88], [7.78, 3.52, 8.34], [5.67, 5.76, 8.81], [5.03, 1.33, 3.77], [7.27, 0.85, 9.51], [2.45, 7.28, 6.73], [1.63, 5.12, 1.66], [2.86, 7.71, 9.66], [4.25, 5.01, 0.54], [10.81, 4.37, 7.94], [2.73, 10.28, 7.42], [6.95, 4.97, 2.69], [10.78, 6.67, 10.54], [9.71, 1.83, 1.58], [10.33, 5.84, 5.02], [5.29, 0.21, 7.15], [3.97, 9.82, 2.08], [9.96, 3.83, 10.55], [7.62, 10.72, 4.23], [4.45, 2.18, 1.38], [2.8, 1.86, 5.04], [5.02, 8.35, 7.87], [0.7, 1.95, 7.15], [7.85, 8.9, 7.43], [9.5, 2.88, 5.49], [5.15, 2.75, 9.54], [8.15, 6.26, 7.89], [5.11, 9.42, 4.93], [10.04, 0.55, 4.47], [10.83, 9.91, 8.01], [7.85, 8.2, 4.6], [10.73, 7.23, 7.68], [8.06, 0.96, 6.69], [1.04, 10.08, 10.55], [6.08, 8.08, 10.79], [4.68, 5.79, 6.27], [9.92, 1.28, 9.25], [9.68, 5.05, 2.42], [9.41, 9.84, 1.9], [2.83, 7.55, 1.56], [2.55, 9.26, 4.82], [4.33, 3.92, 3.44], [7.93, 7.27, 2.24]], "Sn": [[2.22, 9.1, 2.83], [9.46, 9.5, 3.83], [6.0, 2.95, 2.74]]}}, "density": {"method": "The volume that VASP's r²SCAN+rVV10 gave after the learned potential's quench.", "known_error": "It was 4% from the measured density (root mean square) in 45 oxide glasses and dense films.", "g_per_cm3": 6.54}, "thermal_conductivity": {"method": "Calculated by the harmonic theory of Allen and Feldman, in r²SCAN+rVV10 without spin, by our plane-wave PAW DFT code. That relaxed the cell's atoms again at its volume, to 0.003 eV/Å, and found its force constants by perturbation theory, at 500 eV and Γ. They were interpolated to 4×4×4 wavevectors, with the long-ranged forces of the Born charges. A mode's diffusivity sums its couplings to the others by the heat flux, and we gave that sum's delta function a Gaussian's standard deviation of 1.1 meV, which is four spacings of the lower half of the modes. The modes have Bose–Einstein statistics, and the structure is frozen at every temperature. Anharmonicity, the long free paths of sound waves, any electrons' heat and a film's interfaces are left out.", "known_error": "It usually reads low, and it failed its check on films. For about 55 bulk oxide glasses at room temperature, it gave a median 0.8 of the measured value, and 0.65 to 1.1 for eight in ten. About a quarter of those were measured as diffusivities, which we multiplied by our own heat capacities. For 19 oxide and nitride films the median was 0.8 too, but that range was 0.5 to 1.6, and it predicted the changes between one laboratory's films no better than assuming none. In–Zn and In–Ga–Zn oxides read 0.45 to 0.75, and no oxide of Hf or Zr could be checked. Other temperatures are nearly unchecked, and the cold values can be much lower still, as Si₃N₄'s was at 100 K.", "cautions": ["Some of these results are doubtful; see the notes after them."], "at_300_k_w_per_m_k": 0.786, "along_x_y_and_z_at_300_k_w_per_m_k": [0.819, 0.77, 0.769], "by_temperature_w_per_m_k": {"100 K": 0.426, "150 K": 0.567, "200 K": 0.668, "250 K": 0.738, "300 K": 0.786, "400 K": 0.845, "500 K": 0.877, "600 K": 0.896}, "notes_on_the_results": {"cautions": ["In this cell, the Bragg reflections are near or over our limit for a glass, so there may be some crystalline order."]}}, "dielectric_response": {"method": "Perturbation theory in r²SCAN+rVV10 by our DFT code, on a shifted 2×2×2 mesh, with the ions' part from the harmonic modes at Γ. One soft mode can dominate that part in a cell.", "known_error": "These weren't themselves checked against measurements. In 356 oxide cells both constants were a median 2% above those of a method in VASP, whose static constant erred by about 25% against measured oxides. That one was 1.6 to 1.8 times too high for five of nine films with much La or Zr, and only 0.4 to 0.6 of the four highest measured constants, those of Nb₂O₅, SrTa₂O₆, LaLuO₃ and a bismuth borate.", "electronic_dielectric_constant": 4.27, "static_dielectric_constant": 16.1, "mean_born_charges_e": {"Al": 2.83, "In": 3.26, "O": -2.12, "Sn": 4.04}}, "run_times": ["r²SCAN+rVV10 relaxation, perturbation theory with a field and Allen–Feldman sums in our DFT code (99 atoms): 550 s on 16 vCPUs (AMD EPYC)."]}